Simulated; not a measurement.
{"material": "amorphous Hf₇₇Ti₁₂Si₁₁ oxide", "family": "optical oxide films and glasses", "design": {"base": "Hf", "second": "Ti", "second_percent": 12, "third": "Si", "third_percent": 11, "fourth": null, "fourth_percent": 0}, "nominal_atomic_percent": {"Hf": 25.67, "O": 66.67, "Si": 3.67, "Ti": 4.0}, "method": "One cell of this glass, which learned potentials quenched from the melt and DFT then relaxed. One cell's values scatter about the glass's. Springs kept the hot anions from pairing. So fast a quench leaves more disorder than a real glass has, and the composition may really crystallise or unmix. VASP then calculated the cells in r²SCAN+rVV10 at one k-point, without spin. A cell counts as relaxed if no force is over 0.15 eV/Å. A learned potential proposes how the ions follow a strain or a field, and directions in which it slides are pinned. That can leave one cell's modulus a fifth too high. The moduli are Voigt's averages, an upper bound. Neighbours are counted within 1.32 times the cation's usual distance to its three nearest anions, and their means are over the cations. The mean bond length averages each kind of bond's median. The formation energy is from the elements' crystals and molecules, whose runs had their own cutoff and k-meshes, with no correction. The electrons' responses are plain r²SCAN's. The spectrum is of independent electrons on a finer mesh, with the empty bands raised by HSE06's shift. Tauc's line is fitted where α is 30,000 to 200,000 per cm, and no gap is given where it ends well below the cells' lowest transitions. The index is at 633 nm, from ε∞ in a finite field, with that spectrum's dispersion.", "check_against_measurements": {"summary": "Against measurements on dense films and bulk glasses of oxides and oxynitrides, this method's mean error, and its root-mean-square error in a change, were: density 1% low and 5% (45 cases); Young's modulus 18% low and 21% (29 cases); index 1% high and 3% (34 cases); dielectric constant κ 3% low and 37% (76 cases); Tauc gap 13% low and 23% (31 cases, and 1 with no value). Over amorphous materials of all sorts, they were 1% high and 2% for 50 bond lengths, and 1% high and 13% for 53 coordination numbers. No formation energy or thermal conductivity was compared.", "properties": {"density": {"bar": "met", "least_change_taken_as_resolved": "12%"}, "Young's modulus": {"bar": "missed, with an error in a change of 21% (23% among films), against a bar of 11% and 64% for predicting no change", "least_change_taken_as_resolved": "26%"}, "refractive index": {"bar": "missed, with an error in a change of 4.1% among films, against a bar of 3.5% and 19% for predicting no change", "least_change_taken_as_resolved": "7%"}, "dielectric constant κ": {"bar": "missed, with an error in a change of 37% (45% among films), against a bar of 15% and 90% for predicting no change", "least_change_taken_as_resolved": "57%"}, "Tauc gap": {"bar": "missed, with an error in a change of 23%, against a bar of 9% and 39% for predicting no change", "least_change_taken_as_resolved": "26%"}, "mean bond length": {"bar": "missed, with an error in a change of 2.7% among films, against a bar of 2% and 22% for predicting no change", "least_change_taken_as_resolved": "4%"}, "mean coordination number": {"bar": "missed, with an error in a change of 13% (15% among films), against a bar of 10% and 69% for predicting no change", "least_change_taken_as_resolved": "17%"}}}, "atoms_in_the_cell": {"Hf": 26, "O": 68, "Si": 4, "Ti": 4}, "density_g_per_cm3": 7.742, "youngs_modulus_gpa": 104.411, "mean_coordination": 5.882, "mean_bond_length_angstrom": 2.042, "formation_energy_ev_per_atom": -3.558, "bulk_modulus_gpa": 86.807, "shear_modulus_gpa": 40.173, "failures": [], "structure_from_the_learned_potential": {"cubic_cell_side_angstrom": 10.935, "positions_angstrom": {"Hf": [[4.315, 6.517, 1.162], [0.28, 9.146, 7.264], [4.0, 2.627, 5.52], [8.399, 10.019, 2.602], [1.096, 6.841, 10.084], [4.053, 2.485, 8.763], [5.233, 8.142, 3.75], [2.05, 6.105, 4.692], [7.899, 8.19, 6.826], [9.768, 0.558, 5.047], [10.613, 3.702, 4.191], [9.062, 8.567, 10.015], [8.065, 4.707, 9.883], [9.135, 1.704, 8.327], [4.168, 2.585, 1.516], [0.603, 3.698, 9.305], [5.173, 4.748, 3.666], [8.285, 2.878, 2.19], [5.956, 10.239, 8.526], [5.908, 9.173, 0.697], [10.347, 8.171, 4.32], [3.029, 9.582, 9.117], [8.045, 6.504, 1.682], [10.068, 5.792, 6.868], [5.995, 5.235, 7.459], [1.314, 1.145, 6.692]], "O": [[4.876, 9.051, 9.949], [1.647, 8.133, 8.583], [9.596, 10.703, 9.765], [0.383, 5.597, 8.569], [4.171, 9.559, 4.567], [10.186, 10.115, 3.535], [3.196, 7.367, 5.754], [2.409, 9.608, 0.037], [3.567, 4.569, 5.022], [9.269, 3.881, 8.498], [0.351, 7.377, 6.13], [5.857, 7.652, 5.799], [6.733, 9.877, 6.596], [6.656, 6.438, 3.272], [7.888, 6.11, 7.597], [0.252, 2.466, 7.793], [6.511, 1.981, 1.531], [10.325, 0.231, 7.137], [1.085, 7.453, 3.615], [4.48, 2.787, 3.47], [4.316, 9.141, 7.468], [7.366, 8.763, 8.784], [9.006, 7.971, 2.789], [8.579, 1.762, 6.332], [2.882, 6.614, 10.826], [4.373, 8.464, 1.832], [10.569, 3.195, 2.025], [6.426, 0.076, 10.575], [5.029, 3.438, 7.305], [0.91, 0.529, 0.893], [9.71, 7.976, 8.096], [1.066, 9.999, 5.513], [8.039, 4.536, 0.969], [9.162, 4.345, 5.638], [8.893, 0.791, 1.521], [0.621, 4.929, 0.241], [0.364, 1.962, 5.055], [9.192, 5.236, 3.154], [5.121, 2.419, 10.515], [2.517, 3.395, 9.535], [7.051, 3.83, 3.453], [0.635, 4.926, 5.639], [7.857, 0.082, 4.382], [1.216, 4.766, 3.097], [2.307, 3.2, 1.365], [1.667, 10.604, 8.041], [5.557, 1.442, 5.64], [8.632, 6.589, 10.56], [4.828, 4.614, 1.593], [3.97, 6.46, 3.269], [2.784, 1.03, 5.004], [10.401, 2.309, 10.255], [3.632, 0.666, 1.281], [7.144, 0.91, 8.088], [6.221, 7.099, 0.699], [4.191, 0.466, 8.772], [10.813, 8.132, 10.84], [2.063, 10.099, 2.711], [6.243, 4.709, 9.358], [6.269, 4.968, 5.453], [9.385, 9.293, 5.886], [7.993, 9.098, 0.729], [8.835, 6.884, 5.355], [9.187, 2.243, 3.845], [4.621, 6.554, 7.808], [2.804, 2.353, 7.13], [6.475, 9.396, 2.78], [7.825, 2.411, 10.157]], "Si": [[4.441, 7.721, 6.702], [6.556, 1.673, 10.856], [2.302, 10.679, 1.221], [0.967, 4.06, 1.617]], "Ti": [[7.058, 0.693, 6.04], [2.562, 10.271, 4.397], [10.232, 0.79, 0.23], [7.957, 5.232, 4.565]]}}, "structure_relaxed_by_dft": {"cubic_cell_side_angstrom": 10.897, "positions_angstrom": {"Hf": [[4.325, 6.462, 1.118], [0.298, 9.095, 7.239], [3.969, 2.657, 5.537], [8.36, 9.978, 2.592], [1.091, 6.819, 10.059], [4.021, 2.482, 8.755], [5.15, 8.103, 3.732], [2.015, 6.094, 4.673], [7.872, 8.157, 6.788], [9.741, 0.542, 5.026], [10.57, 3.68, 4.199], [9.022, 8.543, 9.96], [7.996, 4.724, 9.821], [9.108, 1.678, 8.301], [4.179, 2.551, 1.535], [0.576, 3.691, 9.296], [5.146, 4.738, 3.648], [8.282, 2.863, 2.166], [5.93, 10.215, 8.486], [5.889, 9.145, 0.696], [10.32, 8.137, 4.288], [3.018, 9.534, 9.106], [8.007, 6.467, 1.682], [10.029, 5.76, 6.872], [5.902, 5.259, 7.427], [1.306, 1.126, 6.688]], "O": [[4.866, 9.003, 9.901], [1.659, 8.082, 8.542], [9.556, 10.678, 9.696], [0.399, 5.588, 8.55], [4.326, 9.705, 4.501], [10.16, 10.076, 3.507], [3.273, 7.527, 5.497], [2.4, 9.54, 0.067], [3.541, 4.606, 5.039], [9.261, 3.909, 8.474], [0.416, 7.336, 6.079], [5.876, 7.605, 5.82], [6.734, 9.858, 6.564], [6.6, 6.429, 3.265], [7.825, 6.07, 7.593], [0.236, 2.432, 7.8], [6.504, 1.959, 1.534], [10.277, 0.218, 7.108], [1.053, 7.381, 3.531], [4.454, 2.79, 3.49], [4.296, 9.136, 7.423], [7.33, 8.72, 8.737], [8.957, 7.934, 2.783], [8.554, 1.759, 6.31], [2.897, 6.579, 10.74], [4.349, 8.406, 1.812], [10.535, 3.189, 2.036], [6.406, 0.073, 10.528], [4.995, 3.445, 7.296], [0.937, 0.525, 0.93], [9.678, 7.903, 8.038], [1.089, 9.959, 5.518], [8.012, 4.522, 0.948], [9.112, 4.316, 5.638], [8.871, 0.788, 1.503], [0.627, 4.921, 0.27], [0.361, 1.95, 5.05], [9.164, 5.209, 3.153], [5.094, 2.409, 10.494], [2.481, 3.363, 9.547], [7.037, 3.834, 3.424], [0.624, 4.897, 5.644], [7.827, 0.079, 4.351], [1.234, 4.731, 3.12], [2.31, 3.16, 1.379], [1.64, 10.557, 8.05], [5.515, 1.457, 5.635], [8.617, 6.576, 10.529], [4.838, 4.566, 1.574], [3.925, 6.403, 3.206], [2.776, 1.036, 5.033], [10.333, 2.302, 10.254], [3.656, 0.621, 1.306], [7.106, 0.926, 8.055], [6.218, 7.072, 0.667], [4.161, 0.463, 8.763], [10.78, 8.152, 10.781], [2.091, 10.026, 2.761], [6.148, 4.743, 9.332], [6.233, 4.922, 5.438], [9.372, 9.256, 5.853], [7.977, 9.089, 0.705], [8.829, 6.846, 5.356], [9.143, 2.232, 3.839], [4.421, 6.508, 7.686], [2.774, 2.36, 7.141], [6.457, 9.311, 2.762], [7.775, 2.431, 10.086]], "Si": [[4.41, 7.733, 6.631], [6.536, 1.67, 10.814], [2.314, 10.604, 1.264], [0.982, 4.037, 1.633]], "Ti": [[7.025, 0.71, 6.003], [2.637, 10.229, 4.439], [10.221, 0.762, 0.229], [7.92, 5.187, 4.564]]}}, "run_times": ["melt and quench on the learned potential PET-MAD-S 1.6 (with VASP's single points, to correct its pressure), 6 runs (99 to 102 atoms): 4,108 to 5,275 s each on 4 vCPUs (Intel Xeon).", "r²SCAN+rVV10 relaxation in VASP, 6 runs (99 to 102 atoms): 581 to 3,264 s each on 16 vCPUs (AMD EPYC, Intel Xeon).", "r²SCAN response to a field in VASP, 4 runs (99 to 102 atoms): 1,705 to 1,953 s each on 16 vCPUs (AMD EPYC).", "r²SCAN+rVV10 force constants in VASP, 4 runs (99 to 102 atoms): 926 to 1,167 s each on 16 vCPUs (AMD EPYC).", "r²SCAN+rVV10 elastic constants in VASP, 6 runs (99 to 102 atoms): 1,245 to 1,658 s each on 16 vCPUs (AMD EPYC, Intel Xeon).", "HSE06 levels in VASP, 4 runs (99 to 102 atoms): 288 to 375 s each on 16 vCPUs (AMD EPYC).", "r²SCAN optical spectrum in VASP, 4 runs (99 to 102 atoms): 569 to 1,053 s each on 16 vCPUs (AMD EPYC, Intel Xeon)."]}